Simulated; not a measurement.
{"material": "Pm-3m ZrIr₃(100) on P4/mmm TaRu(101)", "family": "joints between two conductors", "design": {"substrate": "TaRu", "film": "ZrIr3", "fit": 1}, "method": "One abrupt interface between two stoichiometric slabs in vacuum, at 0 K, with the film strained to the substrate. Indices are on the axes of each space group's standard setting. Each crystal was relaxed beforehand in r²SCAN+rVV10 in VASP. The learned potential PET-MAD ranked its faces and endings, and with D3 chose the arrangement, and but for magnetic metals and some other magnets set the film's thinning and inner displacements and each slab's far face, which DFT holds as they are. r²SCAN+rVV10 in our DFT code (PAW, 480 eV, dipole correction) relaxed up to 6 Å on each side of the interface, and the same atoms of each slab alone, for up to three pairs of endings. The values are those of the pair with the highest work of separation less the cost of its two cuts, which is the potential's less what the bare slabs gain in DFT.", "check_against_measurements": {"summary": "The works were compared with published values for 30 pairs. The 6 pairs of solid elements, whose values rest on estimated surface energies, were 0.27 J/m² off (root mean square), but the 24 of a metal on a carbide, nitride or boride, mostly measured as liquid drops and then raised by 28% (the median by which the solid metals' calculated surface energies exceed their liquids' measured surface tensions), were 1.3 J/m² too high on average, and their differences hardly beat predicting none (1.15 against 1.26 J/m²). The work functions of 41 faces, nearly all of elements, were 0.31 eV off, and 0.11 eV too low on average. Works between other compounds, and the distance, are unchecked. About a fifth of the library was added after this comparison: most of its magnets, ordered alloys and semimetals, every crystal of over 24 atoms, and those with Pr, Nd or a noble gas.", "properties": {"work of separation": {"bar": "missed, with an error in a change of 1.18 J/m², against a bar of 0.45 and 1.44 for predicting no change", "least_change_taken_as_resolved": "1.45 J/m²"}, "contact potential": {"bar": "missed, with an error in a change of 0.41 eV, against a bar of 0.30 and 0.82 for predicting no change", "least_change_taken_as_resolved": "0.45 eV"}}}, "warnings": ["Nothing tests how far the two crystals would react in time, or whether this interface could be grown. Other faces, endings or oxygen contents can give very different values."], "substrate": {"formula": "TaRu", "space_group": "P4/mmm", "lattice_lengths_A": [3.042, 3.042, 3.378], "face": "(101)", "cells_in_the_ending": 1, "outer_planes_before_relaxing": "TaRu, TaRu at 2.3 Å", "on_the_relaxed_bare_face": "each element's outermost atom lies at a depth of 0.0 Å for Ta and 0.2 Å for Ru", "bare_work_function_eV": 4.69}, "film": {"formula": "ZrIr3", "space_group": "Pm-3m", "lattice_lengths_A": [3.943, 3.943, 3.943], "face": "(100)", "cells_in_the_ending": 1, "outer_planes_before_relaxing": "Ir₂, ZrIr at 2.0 Å", "on_the_relaxed_bare_face": "each element's outermost atom lies at a depth of 0.0 Å for Ir and 1.8 Å for Zr", "note": "The lattice lengths are the unstrained crystal's, and the bare levels the strained film's.", "bare_work_function_eV": 5.15}, "fit": "5 cells of ZrIr₃(100) on 6 of TaRu(101), with [02-1] along [10-1], in 83.0 Å² and 132 atoms; the film is strained by +3.5% and +3.1% in the plane and −2.5% along its normal", "values": {"work_of_separation_J_per_m2": 5.78, "shortest_distance_across_A": 2.43, "contact_potential_eV": 0.47}, "standard_errors": {}, "definitions": {"work_of_separation_J_per_m2": "The energy to part the interface into two relaxed slabs, with the film still strained.", "shortest_distance_across_A": "The shortest distance between an atom of the substrate and one of the film.", "contact_potential_eV": "The film's work function less the substrate's, on the bare faces that join."}, "search": ["the learned potential PET-MAD, with D3's dispersion, relaxed 32 placings of 2 pairs of endings, and has a work of separation of 6.18 J/m² for this one", "TaRu ends, before relaxing and in one cell of its face, in TaRu, TaRu at 2.3 Å", "ZrIr₃ ends, before relaxing and in one cell of its face, in Ir₂, ZrIr at 2.0 Å"], "other_endings": ["in the same DFT with ZrIr₃ ending in ZrIr, Ir₂ at 2.0 Å, which ranks 0.93 J/m² behind: contact potential −0.02 eV and work of separation 4.81 J/m², with a bare work function of 4.67 eV for ZrIr₃ and Ir–Ta nearest across (its joined cell's furthest atom, of Ru, moved 0.42 Å)"], "bonding": "shortest distance across 2.43 Å (Ir–Ta, the film's atom first); contacts within 1.17 times their covalent radii and 0.7 Å of both atoms' shortest: Ir–Ta 19.3 per nm² at 2.43–3.00 Å, Ir–Ru 15.7 per nm² at 2.58–3.02 Å", "structure": {"cell_A": [[0.0, 9.092, 0.0], [-9.126, 0.0, 0.0], [0.0, 0.0, 38.4]], "symbols": "Ta Ru Ta Ru Ta Ru Ta Ru Ta Ru Ta Ru Ta Ru Ta Ru Ta Ru Ta Ru Ta Ru Ta Ru Ta Ru Ta Ru Ta Ru Ta Ru Ta Ru Ta Ru Ta Ru Ta Ru Ta Ru Ta Ru Ta Ru Ta Ru Ta Ru Ta Ru Ta Ru Ta Ru Ta Ru Ta Ru Ta Ru Ta Ru Ta Ru Ta Ru Ta Ru Ta Ru Zr Ir Ir Ir Zr Ir Ir Ir Zr Ir Ir Ir Zr Ir Ir Ir Zr Ir Ir Ir Zr Ir Ir Ir Zr Ir Ir Ir Zr Ir Ir Ir Zr Ir Ir Ir Zr Ir Ir Ir Zr Ir Ir Ir Zr Ir Ir Ir Zr Ir Ir Ir Zr Ir Ir Ir Zr Ir Ir Ir", "substrate_atoms": 72, "positions_from_the_learned_potential_A": [[-6.08, 3.04, 7.67], [-4.56, 0.77, 7.88], [-6.08, 0.76, 9.92], [-4.56, 3.04, 9.93], [-6.08, 2.99, 12.2], [-4.56, 0.71, 12.2], [-6.09, 0.68, 14.45], [-4.56, 2.97, 14.41], [-6.06, 2.94, 16.64], [-4.62, 0.69, 16.74], [-6.3, 0.88, 19.34], [-4.53, 3.05, 18.71], [-6.08, 7.58, 7.67], [-4.56, 5.32, 7.88], [-6.08, 5.31, 9.92], [-4.56, 7.59, 9.93], [-6.08, 7.53, 12.2], [-4.56, 5.26, 12.2], [-6.07, 5.25, 14.44], [-4.57, 7.51, 14.47], [-6.11, 7.54, 16.76], [-4.51, 5.25, 16.65], [-5.9, 5.17, 19.0], [-4.58, 7.4, 18.75], [-3.04, 3.04, 7.67], [-1.52, 0.77, 7.88], [-3.04, 0.76, 9.92], [-1.52, 3.04, 9.93], [-3.04, 2.99, 12.2], [-1.52, 0.71, 12.2], [-3.07, 0.68, 14.44], [-1.53, 2.95, 14.41], [-3.04, 2.95, 16.69], [-1.58, 0.66, 16.66], [-3.29, 0.58, 19.19], [-1.55, 2.88, 18.71], [-3.04, 7.58, 7.67], [-1.52, 5.32, 7.88], [-3.04, 5.31, 9.92], [-1.52, 7.59, 9.93], [-3.04, 7.53, 12.2], [-1.52, 5.26, 12.2], [-3.01, 5.24, 14.44], [-1.51, 7.5, 14.47], [-3.04, 7.5, 16.7], [-1.47, 5.22, 16.72], [-2.8, 5.32, 19.15], [-1.48, 7.57, 18.74], [-9.12, 3.04, 7.67], [-7.6, 0.77, 7.88], [-9.13, 0.76, 9.92], [-7.61, 3.04, 9.93], [0.0, 2.99, 12.2], [-7.6, 0.71, 12.2], [-0.01, 0.67, 14.44], [-7.6, 2.96, 14.43], [-0.03, 2.97, 16.64], [-7.65, 0.64, 16.71], [-0.19, 0.72, 19.01], [-7.61, 2.96, 18.57], [-9.12, 7.58, 7.67], [-7.6, 5.32, 7.88], [-9.13, 5.31, 9.92], [-7.61, 7.59, 9.93], [0.0, 7.53, 12.2], [-7.6, 5.26, 12.2], [-9.11, 5.24, 14.44], [-7.6, 7.51, 14.46], [-9.1, 7.47, 16.75], [-7.56, 5.27, 16.7], [-8.91, 5.08, 19.31], [-7.6, 7.51, 18.97], [-6.67, 1.16, 30.73], [-3.93, 0.25, 30.69], [-4.84, 2.07, 28.87], [-5.75, 8.43, 28.87], [-6.67, 1.16, 26.88], [-3.93, 0.25, 26.93], [-4.83, 2.07, 25.0], [-5.73, 8.42, 24.99], [-6.6, 1.15, 23.09], [-3.9, 0.22, 23.02], [-4.77, 2.0, 21.14], [-5.7, 8.31, 21.15], [-3.02, 2.98, 30.73], [-0.28, 2.06, 30.69], [-1.19, 3.88, 28.87], [-2.1, 1.16, 28.87], [-3.02, 2.98, 26.88], [-0.28, 2.07, 26.93], [-1.21, 3.88, 25.0], [-2.1, 1.16, 24.99], [-3.02, 2.97, 23.11], [-0.19, 2.08, 23.06], [-1.27, 3.95, 21.14], [-1.94, 1.29, 21.13], [-4.84, 6.61, 30.73], [-2.1, 5.7, 30.69], [-3.02, 7.52, 28.87], [-3.93, 4.79, 28.87], [-4.85, 6.61, 26.88], [-2.11, 5.7, 26.93], [-3.02, 7.52, 25.0], [-3.94, 4.79, 24.99], [-4.81, 6.58, 23.09], [-2.14, 5.72, 23.02], [-3.01, 7.52, 21.04], [-4.08, 4.67, 21.15], [-1.19, 8.43, 30.73], [-7.58, 7.52, 30.69], [-8.49, 0.25, 28.87], [-0.28, 6.61, 28.87], [-1.2, 8.43, 26.88], [-7.58, 7.52, 26.93], [-8.49, 0.25, 24.99], [-0.3, 6.62, 24.99], [-1.23, 8.46, 23.09], [-7.58, 7.52, 23.08], [-8.35, 0.23, 21.21], [-0.33, 6.72, 21.17], [-8.49, 4.8, 30.73], [-5.75, 3.88, 30.69], [-6.67, 5.7, 28.87], [-7.58, 2.98, 28.87], [-8.5, 4.79, 26.88], [-5.76, 3.88, 26.93], [-6.67, 5.7, 24.99], [-7.58, 2.98, 25.02], [-8.57, 4.79, 23.08], [-5.85, 3.87, 23.06], [-6.81, 5.72, 21.21], [-7.58, 2.97, 21.18]], "relaxed_positions_A": [[-6.08, 3.04, 7.67], [-4.56, 0.77, 7.88], [-6.08, 0.76, 9.92], [-4.56, 3.04, 9.93], [-6.08, 2.99, 12.2], [-4.56, 0.71, 12.2], [-6.09, 0.23, 14.43], [-4.55, 2.5, 14.53], [-6.06, 2.47, 16.66], [-4.61, 0.2, 16.79], [-6.24, 0.42, 19.23], [-4.52, 2.54, 18.74], [-6.08, 7.58, 7.67], [-4.56, 5.32, 7.88], [-6.08, 5.31, 9.92], [-4.56, 7.59, 9.93], [-6.08, 7.53, 12.2], [-4.56, 5.26, 12.2], [-6.07, 4.82, 14.44], [-4.57, 7.03, 14.63], [-6.09, 7.05, 16.86], [-4.51, 4.75, 16.71], [-5.98, 4.64, 19.0], [-4.56, 6.84, 18.9], [-3.04, 3.04, 7.67], [-1.52, 0.77, 7.88], [-3.04, 0.76, 9.92], [-1.52, 3.04, 9.93], [-3.04, 2.99, 12.2], [-1.52, 0.71, 12.2], [-3.06, 0.23, 14.42], [-1.52, 2.5, 14.53], [-3.03, 2.47, 16.7], [-1.57, 0.19, 16.71], [-3.26, 0.09, 19.21], [-1.52, 2.45, 18.74], [-3.04, 7.58, 7.67], [-1.52, 5.32, 7.88], [-3.04, 5.31, 9.92], [-1.52, 7.59, 9.93], [-3.04, 7.53, 12.2], [-1.52, 5.26, 12.2], [-3.02, 4.83, 14.43], [-1.51, 7.02, 14.61], [-3.05, 7.04, 16.78], [-1.47, 4.73, 16.73], [-2.79, 4.79, 19.07], [-1.46, 7.06, 18.8], [-9.12, 3.04, 7.67], [-7.6, 0.77, 7.88], [-9.13, 0.76, 9.92], [-7.61, 3.04, 9.93], [0.0, 2.99, 12.2], [-7.6, 0.71, 12.2], [-0.01, 0.23, 14.42], [-7.6, 2.5, 14.53], [-0.02, 2.49, 16.66], [-7.64, 0.17, 16.74], [-0.17, 0.26, 19.01], [-7.63, 2.48, 18.63], [-9.12, 7.58, 7.67], [-7.6, 5.32, 7.88], [-9.13, 5.31, 9.92], [-7.61, 7.59, 9.93], [0.0, 7.53, 12.2], [-7.6, 5.26, 12.2], [-9.1, 4.82, 14.42], [-7.59, 7.03, 14.61], [-9.1, 7.0, 16.77], [-7.57, 4.78, 16.73], [-8.92, 4.65, 19.36], [-7.63, 7.13, 19.01], [-6.7, 0.85, 30.71], [-3.96, -0.06, 30.67], [-4.88, 1.76, 28.86], [-5.79, 8.12, 28.86], [-6.71, 0.85, 26.87], [-3.96, -0.06, 26.91], [-4.87, 1.75, 24.99], [-5.77, 8.11, 24.99], [-6.64, 0.84, 23.12], [-3.93, -0.09, 23.01], [-4.87, 1.71, 21.16], [-5.73, 8.01, 21.16], [-3.05, 2.67, 30.71], [-0.31, 1.76, 30.67], [-1.23, 3.58, 28.86], [-2.14, 0.85, 28.86], [-3.06, 2.67, 26.87], [-0.31, 1.76, 26.91], [-1.25, 3.57, 24.99], [-2.14, 0.85, 24.98], [-3.08, 2.67, 23.1], [-0.25, 1.77, 23.08], [-1.32, 3.6, 21.14], [-1.94, 0.96, 21.1], [-4.88, 6.31, 30.71], [-2.13, 5.39, 30.67], [-3.05, 7.21, 28.86], [-3.96, 4.49, 28.86], [-4.88, 6.3, 26.87], [-2.14, 5.39, 26.91], [-3.05, 7.21, 24.99], [-3.97, 4.48, 24.99], [-4.86, 6.26, 23.09], [-2.16, 5.41, 23.02], [-3.02, 7.27, 21.08], [-4.22, 4.37, 21.02], [-1.23, 8.12, 30.71], [-7.61, 7.21, 30.67], [-8.53, -0.06, 28.86], [-0.31, 6.3, 28.86], [-1.23, 8.12, 26.87], [-7.61, 7.21, 26.91], [-8.52, -0.06, 24.99], [-0.33, 6.3, 24.99], [-1.23, 8.16, 23.1], [-7.62, 7.21, 23.07], [-8.36, -0.05, 21.24], [-0.36, 6.37, 21.17], [-8.53, 4.49, 30.71], [-5.79, 3.57, 30.67], [-6.7, 5.39, 28.86], [-7.61, 2.67, 28.86], [-8.53, 4.49, 26.87], [-5.79, 3.58, 26.91], [-6.71, 5.39, 24.99], [-7.61, 2.67, 25.0], [-8.59, 4.49, 23.09], [-5.85, 3.55, 23.05], [-6.87, 5.42, 21.17], [-7.65, 2.68, 21.21]], "largest_force_eV_per_A": 0.035}, "run_times": ["structure search with the learned potential PET-MAD and D3 (132 atoms): 218 s on 16 vCPUs (AMD EPYC).", "r²SCAN+rVV10 relaxation of a slab in our DFT code, 5 runs (60 to 132 atoms): 36 to 1,441 s each on 16 vCPUs (AMD EPYC, Intel Xeon).", "r²SCAN+rVV10 single point of a slab in our DFT code, 2 runs (132 atoms): 236 to 309 s each on 60 vCPUs (Intel Xeon).", "r²SCAN+rVV10 single point of a slab in our DFT code, 3 runs (60 to 72 atoms): 43 to 99 s each on 16 vCPUs (AMD EPYC, Intel Xeon)."]}